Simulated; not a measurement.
{"property": "capture of carriers at a defect's level", "host": "monoclinic HfO₂", "formula": "HfO2", "space_group": "P2_1/c", "defect": "a vacancy of Hf next to an interstitial H", "symbol": "v_Hf–H_i", "level": "(-2/-3)", "series": ["Capture at the levels of v_Hf–H_i in monoclinic HfO₂", "Capture at the (-2/-3) level of v_Hf in monoclinic HfO₂, alone and with a neighbouring defect", "Capture at the (-2/-3) level of H_i in monoclinic HfO₂, alone and with a neighbouring defect"], "method": "Every value is calculated by DFT, and not measured, in our plane-wave PAW DFT code. Each is under its method's name: the screened hybrid HSE06; DD-r²SCAN, which is r²SCAN with a share of 1/ε∞ = 0.22 of unscreened exact exchange; the middle-range hybrid HISS; or plain r²SCAN, whose gap is too narrow. The cell has 144 sites, on r²SCAN's lattice, with one mean-value k-point and smooth cutoffs centred on 510 eV (HSE06 and HISS) and 540 eV (DD-r²SCAN and r²SCAN). Each charge's start came from a search of many sites, shapes and spins in r²SCAN and HSE06, on an earlier build. HSE06 relaxed those starts. To find two states that a downhill path joins, one charge's structure is then given the other charge and relaxed. Each method relaxed both states at those spins, and followed each along the line through the minima, with closed shells kept unpolarised. Lower electronic states were searched for at both minima's structures, and not at the other points. The points take a looser SCF tolerance than the default, which moved a test's energy by under 0.2 meV. Where the carrier leaves its orbital on the defect, the difference of the two curves is extended as a straight line. Levels have Kumagai and Oba's correction (Phys. Rev. B 89, 195205), and count from that method's own band edges. The ions beyond the cell are added, as a second vibration that a point charge displaces, to the relaxation energies, Huang–Rhys factors, light, barriers and cross-sections. Cross-sections follow Alkauskas, Yan and Van de Walle (Phys. Rev. B 90, 075202), on each method's anharmonic curves. All take HSE06's electron–phonon coupling with the bands within 26 meV of the edge, uncorrected for the cell's charge, and a point charge's Sommerfeld factor at HSE06's harmonic mean mass. That analysis is by our own code. There is no spin–orbit coupling, dispersion term, vibrational entropy or narrowing of the gap by vibrations.", "lab_check": {"result": "This kind missed most of the marks that were set before it was compared with measurements. Only its levels passed. The figures are HSE06's, mostly for Si, Ge and GaN, and no gate oxide or silicon nitride was checked.", "levels": "Passed in HSE06 and DD-r²SCAN, and missed in the other two. 55 of 57 were found, and missed by 0.13 eV on average (10% of the gap), and by up to 0.67. DD-r²SCAN's missed by 0.13, HISS's by 0.18 and r²SCAN's by 0.28. Differences within a host missed by 0.14 eV, which is 90% of their mean size, though those over 0.2 eV had the right sign in 93% of pairs. The only three in oxides (Ga₂O₃ and ZnO) were all about 0.4 eV too shallow (34 to 71% of their depth). HSE06's gaps of GaN and AlN are 8% too narrow, and the other hybrids' 5 to 16% too wide. Oxides' gaps may be further off.", "relaxation_energies": "Missed. 20 were too large by 0.17 eV on average (53% of the measured mean), as an offset and not a factor, and the other hybrids' were larger still. In GaN about 0.07 eV of that comes from how the measured ones are defined. Changes within a host were good to 28%, and those over 0.1 eV had the right sign in 96% of pairs. Ten phonon energies were 37% too low, largely as they leave out the ions beyond the cell.", "light": "Missed. All 16 energies were too low, by 0.45 eV on average (17%; DD-r²SCAN's missed by 12% and HISS's by 11%) and by up to 1.3 in ZnO, though changes over 0.2 eV within a host all had the right sign. Ten widths in GaN were within 11% on average, but their order was unreliable.", "cross_sections": "Missed badly. 30 of 44 got a value. The 16 that release under three times their relaxation energy were off by a median factor of 10, and by up to 10⁵. The other 14 were off by a median factor of about 6,000, and by up to 10¹⁰ or more, nearly all too low, as were all 7 at attractive centres.", "barriers": "Missed. The cross-sections' own had a value for only 11, which missed by 0.02 eV on average, or as much as their size. Of the 16 classical barriers on the curves, 8 were under 0.1 eV, and the rest were 0.12 to 2.3 eV. So a high barrier or a small cross-section here doesn't show that the real capture is slow."}, "known_error": "A random sample, of 69 levels of 25 defects, was repeated in HSE06 in a cell about twice as large, at one k-point. In gaps over 2 eV the levels moved by 0.3% of the gap on average, the relaxation energies by 1.5% of their mean and the barriers by 5% of theirs. In narrower gaps those were 1.3%, 7% and 27%, the last mostly in a few cases. Cross-sections typically moved under twofold, but at worst by over 10⁵ (in Ge). By the later, fuller set of those repeats, about one in nine distances between the minima, and one in seven Huang–Rhys factors, moved by 10% or more. Searching 26 crossings in all coordinates changed their barriers by about 20% of their mean, and lowered 5 by over 0.1 eV. In a small cell, VASP's HSE06 repeated 172 sums of the two relaxation energies to 0.3% of their mean in the wider gaps, and to 0.5% in the narrower. In one more it ended in another electronic state, and was 55% higher. A barrier that rests on an extended curve is rough. Searching 61 defects again, with three times the random moves, found a lower state at 7 of their 183 stable charges (4%).", "definitions": "Q is the mass-weighted distance along the straight line from the higher charge's minimum (x = 0) to the lower's (x = 1). A charge's relaxation energy is its energy at the other's structure above its own minimum. Its phonon energy is from the cell's curvature along Q about that minimum, and its Huang–Rhys factor counts the phonons in its relaxation. A barrier on the curves is the least classical energy at which the two states meet, with the carrier at its band's edge. Tunnelling or a crossing off the line can make a real activation energy far lower, and a repulsive centre's field adds to it. Marcus's is (released − λ)²/4λ, for the mean relaxation energy λ, where the two are within twofold. A capture is inverted if it releases more than the final charge's relaxation energy. Light's energies are vertical ones, between the level and that band's edge. They're given where they lie in the gap and both charges keep the carrier on the defect, and don't show that it glows. A width is at half height, for a Gaussian. It takes one vibration along the line for all those in the cell, and so is narrower than they would give wherever soft and stiff ones both take part. A cross-section is for direct capture by many phonons alone, into one final structure, and is the coefficient over √(3kT/m), with the density-of-states mass. It leaves out capture through excited or hydrogen-like states, other vibrations, Auger capture and light, so a real one can be far larger. The carrier is taken to be in its band, though many oxides trap holes by themselves. A host's atom between the sites, with an empty site beside it, has sometimes just swung aside by about 1 Å, with its bonds whole. A small v is a vacancy.", "notes_with_values_in_HSE06_unless_they_name_another_method": ["In this host HSE06 traps a hole with no defect, about 0.11 eV from its band's edge. So a defect binds one only by as much as its level is deeper than that.", "Some of these results are doubtful; see the notes after them."], "band_gap_eV": {"HSE06": 5.72, "DD-r²SCAN": 6.58, "HISS": 6.58, "r²SCAN": 4.59}, "level_above_valence_band_eV": {"HSE06": 1.57, "DD-r²SCAN": 2.08, "HISS": 2.18, "r²SCAN": 0.83}, "distance_between_the_minima_u½Å": {"HSE06": 3.72, "DD-r²SCAN": 3.62, "HISS": 3.63, "r²SCAN": 3.53}, "longest_move_of_an_atom_Å": {"HSE06": 0.63, "DD-r²SCAN": 0.57, "HISS": 0.6, "r²SCAN": 0.59}, "part_of_each_relaxation_energy_from_ions_beyond_the_cell_eV": 0.28, "states": [{"charge": -2, "net_spin_μB": 1, "structure_in_HSE06": "One H lies between the sites, with 1 O at 0.97 Å. A 7-fold site of Hf is empty, 1.28 Å from the H.", "relaxation_is_a_rough_one_from_an_extended_curve_in": "r²SCAN", "relaxation_energy_eV": {"HSE06": 1.19, "DD-r²SCAN": 1.36, "HISS": 1.56, "r²SCAN": 0.93}, "phonon_energy_meV": {"HSE06": 33, "DD-r²SCAN": 33, "HISS": 34, "r²SCAN": 31}, "Huang_Rhys_factor": {"HSE06": 31.0, "DD-r²SCAN": 36.0, "HISS": 41.0, "r²SCAN": 25.0}}, {"charge": -3, "net_spin_μB": 0, "structure_in_HSE06": "One H lies between the sites, with 1 O at 0.98 Å. A 7-fold site of Hf is empty, 1.34 Å from the H.", "relaxation_energy_eV": {"HSE06": 1.72, "DD-r²SCAN": 1.72, "HISS": 1.77, "r²SCAN": 1.54}, "phonon_energy_meV": {"HSE06": 35, "DD-r²SCAN": 35, "HISS": 36, "r²SCAN": 34}, "Huang_Rhys_factor": {"HSE06": 44.0, "DD-r²SCAN": 45.0, "HISS": 45.0, "r²SCAN": 40.0}}], "electron_capture": {"reaction": "v_Hf–H_i(-2) + e⁻ → v_Hf–H_i(-3)", "centre": "repulsive", "energy_released_eV": {"HSE06": 4.15, "DD-r²SCAN": 4.5, "HISS": 4.4, "r²SCAN": 3.76}, "Marcus's_barrier_eV": {"HSE06": 1.25, "DD-r²SCAN": 1.42, "HISS": 1.12, "r²SCAN": 1.28}, "emitted_light_eV": {"HSE06": 2.43, "DD-r²SCAN": 2.78, "HISS": 2.63, "r²SCAN": 2.22}, "its_width_at_0_K_eV": {"HSE06": 0.57, "DD-r²SCAN": 0.59, "HISS": 0.59, "r²SCAN": 0.56}, "absorbed_light_that_frees_the_carrier_eV": {"HSE06": 5.34, "DD-r²SCAN": 5.86, "HISS": 5.96}, "direct_multiphonon_cross_section_at_300_K_cm²": {"HSE06": "under 1e-24", "DD-r²SCAN": "under 1e-24", "HISS": "under 1e-24", "r²SCAN": "under 1e-24"}, "in_HSE06": {"coupling_eV_per_u½Å": 0.011, "coupling_taken_at": "v_Hf–H_i(-2)", "Sommerfeld_factor_at_300_K": 0.00016}}, "hole_capture": {"reaction": "v_Hf–H_i(-3) + h⁺ → v_Hf–H_i(-2)", "centre": "attractive", "energy_released_eV": {"HSE06": 1.57, "DD-r²SCAN": 2.08, "HISS": 2.18, "r²SCAN": 0.83}, "barrier_rests_on_an_extended_curve_in": "HSE06, DD-r²SCAN, HISS and r²SCAN", "barrier_on_the_curves_eV": {"HSE06": 0.03, "r²SCAN": 0.0}, "Marcus's_barrier_eV": {"HSE06": 0.0, "DD-r²SCAN": 0.05, "HISS": 0.04, "r²SCAN": 0.03}, "emitted_light_eV": {"HSE06": 0.38, "DD-r²SCAN": 0.72, "HISS": 0.62}, "absorbed_light_that_frees_the_carrier_eV": {"HSE06": 3.29, "DD-r²SCAN": 3.8, "HISS": 3.95, "r²SCAN": 2.37}, "doubts_on_the_cross_section": "With the coupling at v_Hf–H_i(-3) instead, HSE06 gives 4.3e-15 cm², though that coupling may be another orbital's. A value over 1.4e-14 cm² passes what s-wave scattering allows at 300 K, so it only shows that the capture is very fast.", "direct_multiphonon_cross_section_at_300_K_cm²": {"HSE06": 6.8e-13, "DD-r²SCAN": 9.7e-14, "HISS": 9.7e-14, "r²SCAN": 1.3e-12}, "its_range_among_the_hybrids_in_decades": 0.8, "in_HSE06": {"coupling_eV_per_u½Å": 0.024, "coupling_taken_at": "v_Hf–H_i(-2)", "Sommerfeld_factor_at_300_K": 45.0, "coefficient_at_300_K_cm³_per_s": 4.5e-06, "cross_section_cm²": {"150 K": 1.2e-12, "450 K": 4.9e-13}, "its_activation_energy_near_300_K_eV": -0.02}}, "agreement_between_methods": {"the_level_lies": {"in the gap's lower half": "HSE06, DD-r²SCAN, HISS and r²SCAN"}, "the_lower_barrier_on_the_curves_is": {"the hole's": "HSE06, DD-r²SCAN, HISS and r²SCAN"}, "the_electron's_capture_is": {"inverted": "HSE06, DD-r²SCAN, HISS and r²SCAN"}, "the_hole's_capture_is": {"inverted": "HSE06, DD-r²SCAN and HISS", "not inverted": "r²SCAN"}, "range_of_λ_among_the_hybrids_as_percent_of_its_mean": 14}, "atoms_in_HSE06": {"orbital_that_takes_the_carrier": "By Löwdin's projections at x = 0.5 and one k-point, which can make like atoms differ, it has 65% on O3 (mostly p) and 16% on O8 (mostly p), and 5% on the half of the atoms that is furthest from the defect.", "bonds_and_near_distances_that_change_most_Å_from_-2_to_-3": ["O3–O8 2.19 → 2.51", "O2–O1 2.771 → 2.950", "Hf3–O12 2.142 → 2.319", "O2–O7 4.224 → 4.372", "O5–O3 3.497 → 3.351", "Hf2–O9 2.119 → 2.237", "Hf3–O3 2.050 → 1.947", "Hf4–O8 2.184 → 2.086", "Hf2–O3 2.100 → 2.010", "Hf2–O11 2.306 → 2.388"], "shortest_distances_between_a_vacancy's_neighbours_Å": ["O–O 2.68 → 2.70 (2.53 in the perfect crystal)", "O–O 2.71 → 2.75 (2.53 in the perfect crystal)", "O–O 2.73 → 2.76 (2.57 in the perfect crystal)", "O–O 2.80 → 2.79 (2.57 in the perfect crystal)", "O–O 2.86 → 2.74 (2.83 in the perfect crystal)", "O–O 2.85 → 2.87 (2.65 in the perfect crystal)"], "columns": "atom | place at x = 0, in Å from the defect's middle | move to x = 1, in Å | moments at x = 0 and 1, in μB | Bader charges likewise", "nearest_atoms": ["H1 | 0.41 -0.49 -0.01 | 0.32 0.40 -0.36 | 0.00 0.00 | 0.65 0.66", "O1 | 0.78 -1.07 -0.69 | 0.03 0.06 -0.01 | 0.01 0.00 | -1.34 -1.35", "O2 | 0.38 -0.25 1.93 | -0.03 0.04 0.17 | 0.01 0.00 | -1.31 -1.30", "O3 | 1.65 1.49 0.24 | -0.18 -0.01 -0.01 | 0.73 0.00 | -0.85 -1.31", "O4 | -1.13 2.07 -1.54 | -0.01 0.01 -0.01 | 0.00 0.00 | -1.35 -1.34", "O5 | -1.62 2.17 1.27 | -0.01 0.01 0.00 | 0.00 0.00 | -1.35 -1.34", "O6 | -2.17 -0.75 1.13 | 0.00 0.00 0.01 | 0.00 0.00 | -1.37 -1.36", "O7 | -1.64 -0.67 -1.76 | 0.00 0.01 -0.01 | 0.00 0.00 | -1.36 -1.36", "Hf1 | 2.53 -2.14 -0.41 | 0.00 0.01 -0.01 | 0.00 0.00 | 2.76 2.76", "Hf2 | 1.96 0.84 2.22 | -0.03 0.06 -0.12 | 0.01 0.00 | 2.75 2.73", "Hf3 | 2.53 3.18 -0.51 | -0.07 -0.15 0.09 | 0.01 0.00 | 2.75 2.72", "O8 | 3.56 2.02 1.17 | 0.16 0.03 0.03 | 0.20 0.00 | -1.31 -1.42", "O9 | 2.72 -0.56 3.61 | 0.01 0.01 -0.01 | 0.00 0.00 | -1.41 -1.42", "O10 | -0.10 -1.01 4.52 | -0.04 -0.06 0.07 | 0.00 0.00 | -1.37 -1.36", "O11 | 3.18 1.96 3.82 | 0.00 0.02 0.00 | 0.00 0.00 | -1.42 -1.42", "O12 | 3.59 4.66 -1.64 | 0.00 0.00 0.01 | 0.00 0.00 | -1.41 -1.41", "Hf4 | 4.25 3.51 2.62 | 0.01 -0.01 -0.01 | 0.01 0.00 | 2.77 2.76"]}, "curves_in_HSE06": {"columns": "x | Q in u½Å | the cell's energy in eV above its own minimum, of v_Hf–H_i(-2) | of v_Hf–H_i(-3). Brackets mark a point that the curve leaves out, as one charge's electrons are changing their state there or before it, and a dash one that wasn't obtained.", "points": ["-1.03 | -3.82 | 2.591 | 6.920", "-0.76 | -2.84 | 1.400 | 5.001", "-0.52 | -1.93 | 0.619 | 3.523", "-0.30 | -1.11 | 0.190 | 2.463", "0.00 | 0.00 | 0.000 | 1.431", "0.17 | 0.62 | 0.047 | 1.015", "0.33 | 1.24 | 0.166 | 0.682", "0.50 | 1.86 | 0.333 | 0.412", "0.67 | 2.48 | 0.530 | 0.199", "0.83 | 3.10 | 0.743 | 0.054", "1.00 | 3.72 | (0.910) | 0.000", "1.27 | 4.74 | (1.156) | 0.173", "1.50 | 5.60 | – | 0.612", "1.75 | 6.52 | – | 1.395", "2.02 | 7.53 | – | 2.580"]}, "host_crystal": {"primitive_cell_Å": ["5.1136 0.0000 -0.0068", "0.0000 5.1816 0.0000", "-0.8647 0.0000 5.2237"], "supercell_matrix": [[-1, 2, -1], [1, 2, 1], [2, -1, -1]], "nearest_image_Å": 12.4, "means_over_directions_in_r²SCAN": {"optical_permittivity": 4.55, "static_permittivity": 17.6, "mean_longitudinal_optical_phonon_meV": 83}, "masses_of_one_band_and_valley_in_HSE06": {"electron": {"density_of_states": 1.6, "harmonic_mean": 1.3}, "hole": {"density_of_states": 3.1, "harmonic_mean": 2.7}}}, "notes_on_the_results": {"notes_with_values_in_HSE06_unless_they_name_another_method": ["v_Hf–H_i(-2) is never the lowest charge (a negative U), by at least 0.24 eV: -1 and -3 are equal at 1.81 eV from the valence band's edge.", "In HSE06 and DD-r²SCAN the carrier changes its orbital on the defect between the minima. The curves keep to one orbital, so barriers beyond that change are less sure.", "In HSE06 an atom moves by over 0.6 Å, so one straight vibration describes the change only roughly."]}, "run_times": ["HSE06 relaxation and search for lower electronic states in our DFT code, 3 runs (144 atoms): 29 to 33 s each on one H100.", "HSE06 in our DFT code: both charges' relaxations, the points of both curves, and the searches for lower electronic states (144 atoms): 244 s on one H100.", "HSE06 relaxation of the perfect supercell, and band edges in the primitive cell, in our DFT code (144 atoms): 19 s on one H200.", "HSE06 electron–phonon couplings with the band edges in our DFT code (144 atoms): 213 s on one H100.", "DD-r²SCAN in our DFT code: both charges' relaxations, the points of both curves, and the searches for lower electronic states (144 atoms): 329 s on one H100.", "DD-r²SCAN relaxation of the perfect supercell, and band edges in the primitive cell, in our DFT code (144 atoms): 17 s on one H200.", "HISS in our DFT code: both charges' relaxations, the points of both curves, and the searches for lower electronic states (144 atoms): 311 s on one H100.", "HISS relaxation of the perfect supercell, and band edges in the primitive cell, in our DFT code (144 atoms): 49 s on one H200.", "r²SCAN in our DFT code: both charges' relaxations, the points of both curves, and the searches for lower electronic states (144 atoms): 1,453 s on 32 vCPUs (AMD EPYC 9755).", "r²SCAN relaxation of the perfect supercell, and band edges in the primitive cell, in our DFT code (144 atoms): 20 s on 32 vCPUs (AMD EPYC)."]}